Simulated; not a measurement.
{"formula": "WMo3Te6Se2", "space_group": "P3m1", "property": "a calculation that gave no result", "of": {"calculation": "an absorption spectrum with spin–orbit coupling", "settings": {"gap": "HSE06", "wavelength": 589, "thickness": 500}}, "method": {"name": "an absorption spectrum with spin–orbit coupling, for the crystal as relaxed in r²SCAN+rVV10", "program": "dft"}, "notes": ["The remaining notes are on the crystal's structure and ground state.", "The ground state's two gaps alone don't show whether spin–orbit coupling has inverted the bands.", "With spin–orbit coupling a gap in r²SCAN+rVV10 is usually too narrow, unless the bands are inverted, so it needn't be nearer the real one than the gap without."], "caution": "The crystal's structure or ground state is in some doubt; see the notes after the results.", "structure": {"cell": {"a": 3.479, "c": 27.849}, "sites": [["W", "1a", 0, 0, 0], ["Mo", "1a", 0, 0, 0.4858], ["Mo", "1b", "1/3", "2/3", 0.2429], ["Mo", "1b", "1/3", "2/3", 0.7428], ["Te", "1a", 0, 0, 0.6775], ["Te", "1a", 0, 0, 0.8081], ["Te", "1b", "1/3", "2/3", 0.0655], ["Te", "1b", "1/3", "2/3", 0.4205], ["Te", "1b", "1/3", "2/3", 0.5511], ["Te", "1b", "1/3", "2/3", 0.9345], ["Se", "1a", 0, 0, 0.1853], ["Se", "1a", 0, 0, 0.3005]], "relaxed_in": "r²SCAN+rVV10", "starting_structure": "a calculated one from the Alexandria database"}, "ground_state": {"method": "r²SCAN+rVV10", "program": "dft", "energy_above_hull_meV_per_atom": 44, "magnetic_order": "none"}, "notes_on_the_results": {"notes": ["With spin–orbit coupling r²SCAN's bands have no gap, against 0.20 eV without it, and a metal's spectrum with the coupling hasn't been set up here.", "The remaining notes are on the crystal's structure and ground state.", "In r²SCAN+rVV10, a gap as narrow as this crystal's is often half the real one, or less."]}, "run_times": {"this_calculation": ["r²SCAN single point, 2 runs (12 atoms): 12 s (49 k-points) and 18 s (144 k-points) on 4 vCPUs (AMD EPYC).", "r²SCAN single point with band energies (12 atoms, 144 k-points, bands at 61 k-points): 11 s on 16 vCPUs (AMD EPYC).", "r²SCAN single point with band energies (12 atoms, 144 k-points, bands at 5 k-points): 36 s on 4 vCPUs (Intel Xeon).", "r²SCAN+SOC single point with band energies (12 atoms, 64 k-points, with a search for the band edges over many further k-points): 22 s on 16 vCPUs (AMD EPYC).", "Together these used 13 vCPU-minutes."]}}